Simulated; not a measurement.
{"formula": "AuNpN", "space_group": "P4/nmm", "property": "relaxed structure and formation energy", "method": {"name": "r²SCAN", "program": "dft", "known_error": "On compounds of Pa to Cm in our tests, with or without rVV10, it missed over 50 measured formation enthalpies by 0.07 to 0.08 eV per atom and 147 volumes by 2.2% on average."}, "notes": ["A learned potential took the relaxation's first steps, and DFT finished it. No distortion of lower symmetry was looked for, except any that an order of spins or orbitals brings, so the crystal may be unstable against one.", "The values with spin–orbit coupling rest on a further run, with no atom moved and the spins started along c. All the others leave it out. With Pa to Cm we haven't tested the coupling's effect on the formation energy against measurement, and it can differ much between functionals and between programs.", "The hull is built from a list of measured and predicted phases of these elements, in the same method. Most of those were relaxed by a learned potential and then loosely by DFT, which in a few left the potential's cell as it was.", "In our tests the cohesive energies of 22 transition metals missed by 0.4 eV per atom on average, and a compound carries its elements' errors in proportion.", "In our tests the cohesive energies of Th to Cm missed by up to 1 eV per atom.", "The states at the Fermi level are averaged over about 0.1 eV.", "The formation energy is relative to fcc Au, α-Np and N₂ molecules.", "Our list of phases has no other structure of this formula, so none was compared.", "A partly filled 5f shell has several states in r²SCAN, and a calculation can end in one that is up to 0.1 eV per atom above the lowest, with another gap and another ranking of the magnetic orders. In our tests, r²SCAN's volumes for metals with moments on uranium, plutonium or americium ran from 6% too small to 15% too large.", "The moments on neptunium are the spins alone, without the orbital moment, which opposes the spin and is usually as large or larger. The real moments on neptunium, and their order, may be quite different, and in many such metals they vanish.", "Neptunium has no stable isotope, so this crystal is radioactive.", "DFT can miss strong correlation in the 5f bands of neptunium, so the real states at the Fermi level may be quite different.", "r²SCAN can give a metal moments that are too large, or that the real one lacks, and can choose the wrong order."], "values": {"formation_energy_eV_per_atom": -1.14, "energy_above_hull_meV_per_atom": 0, "cohesive_energy_eV_per_atom": 5.33, "band_gap_eV": 0.0, "states_at_fermi_level_per_eV_per_atom": 0.43, "unenhanced_sommerfeld_coefficient_mJ_per_K2_per_mol_of_atoms": 1.01, "density_g_per_cm3": 13.66, "volume_Å3_per_atom": 18.15, "magnetic_order": "ferromagnetic", "kind_of_order_is_decided_in_this_method": true, "net_moment_μB_per_formula_unit": 2.97, "formation_energy_with_spin_orbit_eV_per_atom": -1.141, "band_gap_with_spin_orbit_eV": 0.0, "states_at_fermi_level_with_spin_orbit_per_eV_per_atom": 0.46, "dimensions_of_bonding": 3, "is_polar": false, "nearest_neighbours_Å": {"Np–N": 2.24, "Au–Au": 3.01}, "neighbours": {"Au": "4 Au at 3.01 Å and 5 Np (1 at 3.07 and 4 at 3.34 Å)", "Np": "4 N at 2.24 Å, 5 Au (1 at 3.07 and 4 at 3.34 Å) and 4 Np at 3.53 Å", "N": "4 Np at 2.24 Å [NNp₄ tetrahedron, angles 104 to 121°]"}, "lowest_mixture_of_other_formulas": [{"formula": "Np2N3", "space_group": "Ia-3", "share_of_atoms": 0.556, "formation_energy_eV_per_atom": -1.549, "structure_is_from": "the Materials Project"}, {"formula": "NpAu3", "space_group": "Pmmn", "share_of_atoms": 0.444, "formation_energy_eV_per_atom": -0.568, "structure_is_by_analogy": true}], "energy_above_that_mixture_meV_per_atom": -28}, "structure": {"origin_choice": 2, "cell": {"a": 3.903, "c": 7.151}, "sites": [["Au", "2c", 0.25, 0.25, 0.4167], ["Np", "2c", 0.25, 0.25, 0.8458], ["N", "2a", 0.75, 0.25, 0]], "relaxed_in": "r²SCAN", "before_relaxation": {"source": "a calculated one from the Alexandria database", "space_group": "P4/nmm", "origin_choice": 2, "cell": {"a": 3.84, "c": 7.241}, "sites": [["Au", "2c", 0.25, 0.25, 0.4116], ["Np", "2c", 0.25, 0.25, 0.8446], ["N", "2a", 0.75, 0.25, 0]]}}, "notes_on_the_results": {"notes": ["Through its 4 N, Np shares edges with 4 Np, and corners with 4 Np (Np–N–Np 121°). That count leaves out Au.", "The relaxed crystal is itself among the listed phases, one from Alexandria."]}, "run_times": {"relaxation_and_ground_state": ["The learned potential PET-OMat, first guess at the structure, which DFT may not use (6 atoms): 9 s on 4 vCPUs (AMD EPYC).", "r²SCAN single point, 14 runs: from 16 s (6 atoms, 294 k-points, light settings) to 3.5 min (24 atoms, 96 k-points, spin-polarised, light settings) on 4 vCPUs, summing to 13 min.", "r²SCAN single point, 2 runs (12 atoms, spin-polarised): 18 s (150 k-points, light settings) and 43 s (440 k-points) on 16 vCPUs (AMD EPYC).", "r²SCAN relaxation, 2 runs (6 atoms, 384 k-points, spin-polarised): 99 s (8 steps) and 4.7 min (7 steps) on 4 vCPUs.", "r²SCAN relaxation (12 atoms, 192 k-points, spin-polarised, 10 steps): 3.0 min on 16 vCPUs (AMD EPYC).", "r²SCAN single point with band energies (6 atoms, 810 k-points, bands at 205 k-points, spin-polarised): 68 s on 4 vCPUs (AMD EPYC 9R45).", "r²SCAN single point with density of states (6 atoms, 216 k-points, 1,728-point k-mesh for the density of states, spin-polarised): 19 s on 4 vCPUs (AMD EPYC 9R45).", "r²SCAN+SOC single point with density of states (6 atoms, 216 k-points, 1,728-point k-mesh for the density of states): 72 s on 16 vCPUs (AMD EPYC).", "Together these used 2.8 vCPU-hours."]}}